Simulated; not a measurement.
{"formula": "C7H10AgN3O3", "space_group": "P-1", "property": "effective masses", "method": {"name": "r²SCAN+rVV10 without spin–orbit coupling or phonons, as the bare bands' conductivity masses, averaged over each edge's carriers at 300 K", "program": "The DFT code and BoltzTraP2 26.3.1"}, "notes": ["A carrier's mass is the harmonic mean over directions.", "The distance to the next band is the least at one k-point, among the states within 0.1 eV of the edge.", "A density-of-states mass gives the effective density of states at 300 K, and can lie under the conductivity mass where a band isn't parabolic.", "Coordinates of k are in the reciprocal axes of the conventional cell.", "The remaining notes are on the crystal's structure and ground state.", "r²SCAN+rVV10 puts Cu's and Ag's filled d levels too high, so such a compound's gap is typically 0.6 to 1.1 eV too narrow, and can close."], "caution": "Some of these results are doubtful; see the notes after them.", "values": {"electron_mass_mₑ": 6.1, "electron_masses_by_direction_mₑ": {"at 3° from c": 2.6, "at 22° from [110]": 12, "at 21° from [1−10]": 35}, "electron_density_of_states_mass_mₑ": 7.8, "effective_density_of_conduction_states_at_300_K_per_cm3": 5.5e+20, "conduction_bottom_at": "near k = (0.24, 0.36, 0.04)", "distance_to_the_next_conduction_band_eV": 0.2, "hole_mass_mₑ": 11, "hole_masses_by_direction_mₑ": {"at 20° from the normal to the bc plane": 8.0, "at 16° from b": 10, "at 9° from the normal to the ab plane": 21}, "hole_density_of_states_mass_mₑ": 6.3, "effective_density_of_valence_states_at_300_K_per_cm3": 4e+20, "valence_top_at": "Γ", "distance_to_the_next_valence_band_eV": 0.42}, "structure": {"cell": {"a": 7.521, "b": 7.652, "c": 8.076, "alpha": 95.46, "beta": 110.54, "gamma": 98.13}, "sites": [["Ag", "2i", 0.1506, 0.3985, 0.079], ["C", "2i", 0.0652, 0.8472, 0.6652], ["C", "2i", 0.0744, 0.9365, 0.2108], ["C", "2i", 0.0968, 0.0956, 0.3219], ["C", "2i", 0.2457, 0.9527, 0.7607], ["C", "2i", 0.2582, 0.1105, 0.8664], ["C", "2i", 0.2461, 0.8705, 0.1943], ["C", "2i", 0.3312, 0.7564, 0.3368], ["O", "2i", 0.2146, 0.4355, 0.6536], ["O", "2i", 0.3375, 0.5951, 0.9192], ["O", "2i", 0.4834, 0.6268, 0.7312], ["N", "2i", 0.1015, 0.1635, 0.8827], ["N", "2i", 0.196, 0.5888, 0.3152], ["N", "2i", 0.3454, 0.552, 0.769], ["H", "2i", 0.0498, 0.7214, 0.5832], ["H", "2i", 0.0653, 0.613, 0.3138], ["H", "2i", 0.2065, 0.7929, 0.0614], ["H", "2i", 0.2402, 0.1738, 0.3958], ["H", "2i", 0.2494, 0.527, 0.4241], ["H", "2i", 0.3754, 0.9098, 0.7573], ["H", "2i", 0.3569, 0.9859, 0.209], ["H", "2i", 0.3703, 0.8337, 0.4702], ["H", "2i", 0.3959, 0.1977, 0.9436], ["H", "2i", 0.4633, 0.7215, 0.3264]], "relaxed_in": "r²SCAN+rVV10", "starting_structure": "a measured one from the Crystallography Open Database"}, "ground_state": {"method": "r²SCAN+rVV10", "program": "dft", "energy_above_hull_meV_per_atom": 353, "magnetic_order": "none"}, "notes_on_the_results": {"notes": ["The remaining notes are on the crystal's structure and ground state.", "Its volume ends 6% smaller than in the measured structure from which it began. The calculation leaves out thermal and zero-point expansion."], "on_the_method": {"known_error": "We have no test on bands as narrow as its electrons' and holes', whose masses depend strongly on the functional, and whose real carriers often hop as small polarons."}}, "run_times": {"this_property": ["r²SCAN+rVV10 single point with band energies, 6 runs (48 atoms, 3×3×3 k-mesh): from 8 s (bands at 1 k-point) to 36 s (bands at 320 k-points) on 16 vCPUs (AMD EPYC), summing to 2.2 min.", "BoltzTraP2, band interpolation and Boltzmann transport (48 atoms, 5 bands, 379 irreducible k-points): 6 s on 4 vCPUs (AMD EPYC).", "Together these used 36 vCPU-minutes."]}}